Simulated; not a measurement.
{"formula": "Cs2CeY2S6", "space_group": "C2/m", "property": "Bader charges", "method": {"name": "r²SCAN+rVV10, with Bader's analysis of the density", "program": "our DFT code", "known_error": "In our tests on over 100 crystals, our DFT code's and VASP's mean charges of an element differed by 0.01 e in the median, and by about 0.3 e at most, in perchlorates, where our DFT code's match a calculation with all the electrons."}, "notes": ["A Bader charge is not an oxidation state: in a salt it's usually smaller, and in an alloy it also counts how the atoms share the space.", "Our own script averages the atoms' charges, and gives any maximum of the density on a bond between two like atoms of a non-metal or metalloid to those atoms.", "The remaining notes are on the crystal's structure and ground state.", "r²SCAN leaves the 4f electron of trivalent Ce at the Fermi level, which can make an insulator a metal. A partly filled 4f shell has several states in r²SCAN, and a calculation can end in one that is up to 0.1 eV per atom above the lowest.", "The gap in r²SCAN+rVV10 is typically 20 to 30% too narrow, by our tests."], "caution": "The crystal's structure or ground state is in some doubt; see the notes after the results.", "values": {"mean_charges_e": {"Cs": 0.82, "Ce": 1.98, "Y": 2.03, "S": -1.28}, "mean_basin_volumes_Å3": {"Cs": 37.5, "Ce": 18.4, "Y": 14.6, "S": 33.9}}, "structure": {"cell": {"a": 6.973, "b": 12.089, "c": 8.49, "beta": 106.09}, "sites": [["Cs", "4g", 0, 0.1679, 0], ["Ce", "2c", 0, 0, 0.5], ["Y", "4h", 0, 0.3336, 0.5], ["S", "4i", 0.2704, 0, 0.3211], ["S", "8j", 0.2254, 0.1661, 0.6788]], "relaxed_in": "r²SCAN+rVV10", "starting_structure": "a calculated one from the Alexandria database"}, "ground_state": {"method": "r²SCAN+rVV10", "program": "our DFT code", "energy_above_hull_meV_per_atom": 17, "magnetic_order": "none"}, "notes_on_the_results": {"notes": ["The basins leave out 5% of the cell, where the density is under 0.001 electrons per bohr³.", "The remaining notes are on the crystal's structure and ground state.", "Its Ce comes out tetravalent, with no moment, which is doubtful in a compound without N, O, F or Cl: in our tests Ce was trivalent in all 30 such compounds that had a gap and a measured structure, though most of their formulas ask for that. So the real crystal, if it exists, may have moments on Ce, and then a narrower gap or none, whatever the method's usual error."]}, "run_times": {"this_property": ["Our DFT code, r²SCAN+rVV10 single point with Bader charges (11 atoms, 108 k-points): 39 s on 16 vCPUs (Intel Xeon)."]}}